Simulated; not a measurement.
{"formula": "Tc2P3", "space_group": "C2/m", "property": "Seebeck coefficient against doping and temperature", "of": {"carriers": "holes"}, "method": {"name": "Boltzmann equation at a constant relaxation time, on r²SCAN's bands with spin–orbit coupling", "program": "The DFT code and BoltzTraP2 26.3.1", "known_error": "In our tests on six undoped semimetals at 300 K, it had the wrong sign in four, and missed the measured coefficients by 9 to 177 μV/K. In later tests with the DFT code on ScAs and WSi₂, whose bands overlap by over 1 eV, it had the right signs, and missed their small coefficients by up to 7 μV/K. Our only test on a doped crystal whose bands overlap by over 0.1 eV in r²SCAN was Cu₃SbSe₄, which is really a semiconductor, and there it missed measured coefficients by up to 340 μV/K."}, "notes": ["Each mass is that of one parabolic band with as many holes and the same conductivity or Seebeck coefficient. Those are of the holes alone, and count the undoped crystal's own among them.", "The values without an axis are for grains of all orientations side by side. In so low a symmetry the axes are the conductivity's principal ones, which are found anew at each doping and temperature.", "While one sign of carrier conducts, the coefficient depends on how the relaxation time changes with energy, and not on its length. The second set of values has scattering in proportion to the density of states, which in doped crystals missed measurements by more, nearly always falling short, and sometimes had the wrong sign. Among undoped semimetals it had the measured sign in CoSi, NbP, NbAs, TaAs and ScAs, but on r²SCAN's bands not in Fe₂VAl.", "Doping only moves the Fermi level in the static crystal's bands, which is crude at 10²¹ per cm³. Phonon drag and polarons are left out, and whether the crystal can be so doped or so heated isn't calculated."], "caution": "Some of these results are doubtful; see the notes after them.", "values": {"net_doping_per_cm3": [1e+18, 1e+19, 1e+20, 1e+21], "seebeck_coefficient_microvolt_per_K": {"300 K": [7, 7, 8, 8], "600 K": [8, 8, 8, 8], "900 K": [7, 7, 7, 7]}, "seebeck_coefficient_with_scattering_by_density_of_states_microvolt_per_K": {"300 K": [13, 13, 15, 21], "600 K": [18, 18, 19, 22], "900 K": [16, 16, 16, 16]}, "seebeck_coefficient_by_axis_microvolt_per_K": {"best conducting": {"300 K": [-3, -3, -3, -2], "600 K": [-5, -5, -5, -5], "900 K": [-8, -8, -8, -8]}, "second": {"300 K": [23, 23, 23, 19], "600 K": [23, 23, 23, 22], "900 K": [21, 21, 21, 20]}, "third": {"300 K": [12, 12, 13, 16], "600 K": [20, 20, 21, 24], "900 K": [26, 26, 27, 30]}}, "conductivity_over_relaxation_time_1e18_per_ohm_m_s": {"300 K": [130, 130, 130, 130], "600 K": [130, 130, 130, 130], "900 K": [130, 130, 130, 130]}, "conductivity_over_relaxation_time_by_axis_1e18_per_ohm_m_s": {"best conducting": {"300 K": [210, 210, 210, 210], "600 K": [210, 210, 210, 200], "900 K": [210, 210, 210, 200]}, "second": {"300 K": [110, 110, 120, 140], "600 K": [120, 120, 120, 130], "900 K": [120, 120, 120, 130]}, "third": {"300 K": [55, 55, 55, 62], "600 K": [58, 58, 58, 63], "900 K": [60, 60, 61, 65]}}, "undoped_seebeck_coefficient_microvolt_per_K": {"300 K": 7, "600 K": 8, "900 K": 6}, "undoped_seebeck_coefficient_with_scattering_by_density_of_states_microvolt_per_K": {"300 K": 13, "600 K": 18, "900 K": 16}, "undoped_seebeck_coefficient_by_axis_microvolt_per_K": {"best conducting": {"300 K": -3, "600 K": -5, "900 K": -8}, "second": {"300 K": 23, "600 K": 23, "900 K": 21}, "third": {"300 K": 12, "600 K": 20, "900 K": 26}}, "undoped_conductivity_over_relaxation_time_1e18_per_ohm_m_s": {"300 K": 130, "600 K": 130, "900 K": 130}, "undoped_conductivity_over_relaxation_time_by_axis_1e18_per_ohm_m_s": {"best conducting": {"300 K": 210, "600 K": 210, "900 K": 210}, "second": {"300 K": 110, "600 K": 120, "900 K": 120}, "third": {"300 K": 55, "600 K": 58, "900 K": 60}}, "undoped_carriers_of_each_sign_per_cm3": {"300 K": 5.1e+21, "600 K": 5.1e+21, "900 K": 5.2e+21}, "fermi_level_below_the_valence_band_top_eV": {"300 K": [0.89, 0.89, 0.89, 0.94], "600 K": [0.89, 0.89, 0.89, 0.94], "900 K": [0.89, 0.89, 0.9, 0.94]}, "conductivity_mass_in_electron_masses": {"300 K": [2.6, 2.6, 2.6, 2.6], "600 K": [2.5, 2.5, 2.5, 2.6], "900 K": [2.5, 2.5, 2.5, 2.6]}, "seebeck_mass_in_electron_masses": {"300 K": [0.73, 0.74, 0.78, 1.0], "600 K": [0.64, 0.64, 0.66, 0.78], "900 K": [0.61, 0.61, 0.62, 0.72]}, "highest_power_factor_over_relaxation_time_1e10_W_per_m_K2_s": {"300 K": 0.92, "600 K": 0.94, "900 K": 0.69}, "doping_at_that_power_factor_per_cm3": {"300 K": 5e+20, "600 K": 8e+20, "900 K": 9e+20}, "seebeck_coefficient_at_that_power_factor_microvolt_per_K": {"300 K": 8, "600 K": 8, "900 K": 7}, "overlap_of_these_bands_eV": 1.94}, "structure": {"cell": {"a": 12.337, "b": 3.11, "c": 9.012, "beta": 123.94}, "sites": [["Tc", "4i", 0.1337, 0, 0.3548], ["Tc", "4i", 0.2498, 0, 0.1366], ["P", "4i", 0.0896, 0, 0.8228], ["P", "4i", 0.3895, 0, 0.4604], ["P", "4i", 0.402, 0, 0.8705]], "relaxed_in": "r²SCAN", "starting_structure": "a calculated one from the Materials Project"}, "ground_state": {"method": "r²SCAN", "program": "dft", "energy_above_hull_meV_per_atom": 0, "magnetic_order": "none"}, "notes_on_the_results": {"notes": ["The undoped crystal's own electrons and holes change the coefficient by 10 μV/K or more up to 10²¹ per cm³ at 300 K, up to 10²¹ at 600 K and up to 10²¹ at 900 K, and the second set's often at heavier doping and lower temperature too. Those values hang on the overlap, and on giving electrons and holes the same relaxation time. r²SCAN can close a real gap. HSE06 gives these bands no gap.", "The bands have an overlap of 1.94 eV, against an overlap of 1.95 eV without spin–orbit coupling. A narrow gap or an overlap can change much with the method, and these results with it.", "Within 0.3 eV of their top, the valence bands have maxima at the zone-boundary point k = (0.5, 0.5, −0.5) (2 valleys). Here k is in the reciprocal axes of the conventional cell. Valleys with a barrier of under 15 meV between them count as one.", "BoltzTraP2 interpolated the bands from 610 k-points that symmetry leaves distinct, and misses further points in and around the overlap by about 10 meV.", "If the real crystal has a gap, even HSE06 may leave it too narrow or closed, since the structure was relaxed without one, which can move the bonds that set it.", "The undoped values hang on the overlap, and the coefficient above all on the assumption that electrons and holes have the same relaxation time.", "The highest power factor is sought among the dopings of 10¹⁷ to 10²¹ per cm³ that give the coefficient the carriers' own sign, and leave the Fermi level within 0.5 eV of the overlap. At 300, 600 and 900 K its coefficient is under 100 μV/K in size, so the carriers' own conduction of heat would leave a poor thermoelectric."]}, "run_times": {"this_property": ["r²SCAN+SOC single point with band energies, 3 runs (10 atoms, 400 k-points): from 35 s (bands at 85 k-points) to 56 s (bands at 285 k-points) on 16 vCPUs (AMD EPYC), summing to 2.3 min.", "BoltzTraP2, band interpolation and Boltzmann transport (10 atoms, 15 bands, 610 irreducible k-points): 14 s on 4 vCPUs (Intel Xeon).", "BoltzTraP2, band interpolation and search for valleys (10 atoms, 15 bands, 610 irreducible k-points): 6 s on 4 vCPUs (Intel Xeon).", "Together these used 38 vCPU-minutes."]}}